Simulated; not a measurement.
{"formula": "WMoCr14", "space_group": "P4/mmm", "property": "plasma frequency and Fermi velocity", "method": {"name": "r²SCAN", "program": "The DFT code and BoltzTraP2 26.3.1", "known_error": "In our tests on 28 metals, its plasma frequencies missed the measured ones by 13% in the median and were mostly too high, most of all in the magnets Fe and FeSn, at 1.7 and 2.6 times the measured."}, "notes": ["BoltzTraP2 interpolated the bands from 11616 irreducible k-points. The sums over the Fermi surface are at 300 K, without spin–orbit coupling. The plasma frequency is Drude's, unscreened. All electrons are taken to have one mean free path λ, which isn't calculated. Correlations that make electrons heavier are left out.", "These are the figures of the magnetic order that is given, and can change much with that order.", "The remaining notes are on the crystal's structure and ground state.", "r²SCAN puts the magnetic metals Cr, Fe and Co too low in energy beside many of their compounds, so one that has been made can seem unstable, most of all where that element is among its competing phases.", "The magnetic orders were compared without spin–orbit coupling, which is strong on W, and can change which is lowest.", "r²SCAN can give a metal moments that are too large, or that the real one lacks, and can choose the wrong order.", "r²SCAN's large moments on Cr made several metals' volumes over 5% too large in our tests."], "structure": {"cell": {"a": 5.96, "c": 5.958}, "sites": [["W", "1a", 0, 0, 0], ["Mo", "1c", 0.5, 0.5, 0], ["Cr", "1b", 0, 0, 0.5], ["Cr", "1d", 0.5, 0.5, 0.5], ["Cr", "2e", 0, 0.5, 0.5], ["Cr", "2f", 0, 0.5, 0], ["Cr", "8r", 0.2501, 0.2501, 0.2514]], "relaxed_in": "r²SCAN", "starting_structure": "a calculated one from the Alexandria database"}, "values": {"plasma_frequency_eV": 2.33, "rms_fermi_velocity_1e5_m_per_s": 4.19, "resistivity_times_mean_free_path_1e-16_ohm_m2": 41.4, "lowest_plasma_frequency_eV": 2.3, "highest_plasma_frequency_eV": 2.34, "resistivity_times_mean_free_path_along_best_axis_1e-16_ohm_m2": 40.5, "resistivity_times_mean_free_path_along_worst_axis_1e-16_ohm_m2": 43.3, "spin_polarisation_of_current_percent": 13}, "ground_state": {"method": "r²SCAN", "program": "dft", "energy_above_hull_meV_per_atom": 69, "magnetic_order": "ferrimagnetic"}, "notes_on_the_results": {"notes": ["The plasma frequency is 2.34 eV in the ab plane and 2.30 along c, with a root mean square of 2.33.", "The resistivity times λ is 40.5 × 10⁻¹⁶ Ω m² in the ab plane and 43.3 along c, with a harmonic mean of 41.4.", "The mean plasma frequency is 1.75 eV for the majority spin and 1.53 eV for the minority spin, which add in squares. In these sums the two spins have 0.08 and 0.08 states per eV and atom, with root-mean-square velocities of 4.37 and 3.98 × 10⁵ m/s. With one relaxation time, the current's spin polarisation is 13%, in favour of the majority spin."]}, "run_times": {"this_property": ["r²SCAN single point with band energies, 55 runs (16 atoms, 1,008 k-points, spin-polarised): from 41 s (bands at 383 k-points) to 3.3 min (bands at 400 k-points) on 16 vCPUs, summing to 73 min.", "BoltzTraP2, band interpolation and Boltzmann transport, 5 runs (16 atoms): from 4 s (25 bands, 48 irreducible k-points) to 28 s (25 bands, 1,584 irreducible k-points) on 4 vCPUs (AMD EPYC), summing to 50 s.", "BoltzTraP2, band interpolation and Boltzmann transport, 2 runs (16 atoms, 25 bands): 98 s (4,216 irreducible k-points) and 12 min (11,616 irreducible k-points) on 32 vCPUs (Intel Xeon).", "Together these used 27 vCPU-hours."]}}